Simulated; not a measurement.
{"material": "Ba on 3C-SiC(001)", "family": "contacts to silicon carbide", "design": {"semiconductor": "3C-SiC", "face": "(001)", "contact": "Ba"}, "name": "Ba on 3C-SiC(001)", "semiconductor": "3C-SiC", "semiconductor_face": "(001)", "contact": "Ba", "contact_structure": "bcc", "contact_space_group": "Im-3m", "spin": "none, so any magnetic order is left out", "terminating_element": null, "segregated_element": null, "method": "Periodic cells of alternating semiconductor and contact, each with two interfaces and its own orientation of the contact, which takes the strain. The learned potential PET-MAD chose each cell's endings and arrangement. Our DFT code then relaxed all but the semiconductor's middle in r²SCAN (PAW, 480 eV). A barrier joins r²SCAN's Fermi level to the bulk's HSE06 band edges through the electrostatic potential in that middle, with spin–orbit coupling in the valence edge. It and the interface energy are means of the cell's two interfaces. The interface energy is against the bulk semiconductor and the strained contact, whose strain energy is the learned potential's, at the chemical potentials given, which are in the middle of any range that is left free, and against the pure element for any added atoms. That with no reservoir has each cell at the potentials that favour it least, of those that the two crystals allow. A relaxation has settled once its forces are under 0.12 eV/Å and the next step promises under 0.03 eV, or once they are under 0.35 eV/Å and two steps have gained under 0.03 eV.", "check_against_measurements": {"summary": "This method failed its comparison with measurements on such contacts. Against 8 published barriers of cleanly laid or reacted contacts on bare 6H-SiC, it was 0.39 eV off (root mean square), and 0.18 eV too high on average. Seven more, on oxygen-covered 3C-SiC, were 0.71 eV too low. Over all 15, the difference between two contacts was 0.51 eV off, which is worse than the 0.41 eV of predicting none, and had the right sign in only 12 of 23 pairs that differ by 0.2 eV or more. Most compounds, and interface energies, are unchecked. The calculated gaps are 0.11 to 0.14 eV under the measured ones in Hara's thesis (Kyoto University). So these values are this method's, and aren't known to be a real contact's.", "properties": {}}, "notes": ["with one cell, the barrier is that of the arrangement found, and another search could give a different one", "every interface is clean and at 0 K; the search lets the outer 3 to 4 Å of each crystal mix, which for a reactive metal can take up most or all of the contact, as that may be only 11 Å thick", "the search is short and can miss the lowest arrangement, and the barriers have no image lowering or band bending", "the k-mesh is shifted to leave out the zone's centre, so states at a band's very edge aren't sampled; a negative barrier means that the Fermi level lies in the band, and its size is rough", "VASP supplied the band edges' small steps from the k-mesh to the true extrema, and the spin–orbit shift"], "electron_barrier_eV": 0.98, "hole_barrier_eV": 1.24, "hse06_band_gap_eV": 2.22, "interface_energy_J_per_m2": 1.46, "interface_energy_with_no_reservoir_J_per_m2": 1.88, "values_are": "means over the cells", "cells_without_a_result": 0, "barrier_standard_error_eV": 0.68, "barrier_standard_error_is": "from the difference between a cell's two interfaces", "chemical_potentials_against_the_elements_eV": {"Si": -0.36, "C": -0.36, "Ba": 0.0}, "cells": [{"contact_face": "(100)", "contact_strains_percent": [-3.9, -3.9], "area_angstrom2": 47.4, "formula": "C45Ba11Si52", "electron_barrier_eV": 0.98, "hole_barrier_eV": 1.24, "interface_energy_J_per_m2": 1.46, "rough_electron_barriers_at_the_semiconductors_upper_and_lower_faces_from_the_field_in_its_middle_eV": [1.66, 0.3], "k_mesh": [4, 4, 1], "largest_force_eV_per_angstrom": 0.107, "relaxation_settled": true, "thickest_mixed_layer_angstrom": 1.2, "contact_atoms": 11, "contact_atoms_over_3.6_angstrom_from_the_semiconductors": 3, "structure_from_the_learned_potential": {"lattice_angstrom": [[3.079, 6.157, 0.0], [-6.157, 3.079, 0.0], [-0.91, 2.777, 36.187]], "species": ["Si", "Ba", "Ba", "Ba", "Si", "Si", "Si", "Si", "Si", "Si", "C", "C", "C", "C", "C", "Si", "Si", "Si", "Si", "Si", "C", "C", "C", "C", "C", "Si", "Si", "Si", "Si", "Si", "C", "C", "C", "C", "C", "Si", "Si", "Si", "Si", "Si", "C", "C", "C", "C", "C", "Si", "Si", "Si", "Si", "Si", "C", "C", "C", "C", "C", "Si", "Si", "Si", "Si", "Si", "C", "C", "C", "C", "C", "Si", "Si", "Si", "Si", "Si", "C", "C", "C", "C", "C", "Si", "Si", "Si", "Si", "Si", "C", "C", "C", "C", "C", "Si", "Si", "Si", "Si", "Si", "C", "C", "C", "C", "C", "Si", "Si", "Si", "Si", "Ba", "Si", "Ba", "Ba", "Ba", "Ba", "Ba", "Ba", "Ba"], "cartesian_positions_angstrom": [[0.062, 0.653, -14.12], [-3.376, 6.544, -13.119], [-3.044, 3.024, -12.844], [0.246, 5.83, -12.566], [0.102, 1.831, -12.091], [-1.739, 7.682, -10.364], [-1.847, 4.642, -10.359], [-1.539, 1.566, -10.342], [1.897, 4.591, -10.293], [-4.416, 4.644, -10.272], [1.549, 6.168, -9.291], [-1.562, 3.095, -9.279], [-4.621, 3.076, -9.262], [-1.553, 6.153, -9.251], [-4.601, 6.174, -9.214], [-0.005, 3.102, -8.191], [-0.003, 6.147, -8.196], [0.008, 0.019, -8.171], [-3.088, 3.063, -8.163], [-3.071, 6.16, -8.123], [-0.006, 1.56, -7.097], [-0.001, 4.625, -7.094], [-0.001, 7.681, -7.093], [-3.077, 4.605, -7.073], [-3.076, 7.716, -7.075], [-1.54, 1.54, -5.995], [-4.622, 4.622, -5.989], [1.537, 4.625, -5.99], [-1.536, 4.615, -5.988], [-1.536, 7.698, -5.986], [-4.618, 3.082, -4.902], [1.538, 3.084, -4.904], [1.538, 6.162, -4.902], [-1.538, 3.077, -4.902], [-1.539, 6.157, -4.902], [0.0, 6.157, -3.81], [-3.079, 3.079, -3.81], [-3.079, 6.157, -3.81], [0.0, 0.0, -3.81], [0.0, 3.079, -3.81], [-3.079, 1.539, -2.721], [-3.079, 4.618, -2.721], [-3.079, 7.696, -2.721], [0.0, 1.539, -2.721], [0.0, 4.618, -2.721], [1.539, 4.618, -1.633], [-1.539, 1.539, -1.633], [-1.539, 4.618, -1.633], [-1.539, 7.696, -1.633], [-4.618, 4.618, -1.633], [1.539, 6.157, -0.544], [-1.539, 3.079, -0.544], [-1.539, 6.157, -0.544], [-4.618, 3.079, -0.544], [1.539, 3.079, -0.544], [-3.079, 6.157, 0.544], [0.0, 0.0, 0.544], [0.0, 3.079, 0.544], [0.0, 6.157, 0.544], [-3.079, 3.079, 0.544], [-3.079, 7.696, 1.633], [0.0, 1.539, 1.633], [0.0, 4.618, 1.633], [-3.079, 1.539, 1.633], [-3.079, 4.618, 1.633], [-1.539, 4.618, 2.721], [-1.539, 7.696, 2.721], [-4.618, 4.618, 2.721], [1.539, 4.618, 2.721], [-1.539, 1.539, 2.721], [-1.539, 6.157, 3.81], [-4.618, 3.079, 3.81], [1.539, 3.079, 3.81], [1.539, 6.157, 3.81], [-1.539, 3.079, 3.81], [-0.003, 3.071, 4.914], [0.002, 6.161, 4.906], [-3.078, 3.077, 4.906], [-3.08, 6.15, 4.906], [0.003, 0.003, 4.915], [-0.007, 4.623, 5.984], [-3.072, 7.686, 5.985], [-3.084, 4.614, 5.99], [-3.071, 1.54, 5.99], [0.001, 1.538, 6.006], [1.538, 4.613, 7.056], [-1.56, 4.583, 7.094], [-1.515, 7.728, 7.094], [-4.601, 4.585, 7.124], [-1.554, 1.567, 7.123], [-4.663, 3.068, 8.131], [-1.491, 3.084, 8.131], [-1.534, 6.156, 8.167], [1.472, 6.138, 8.184], [-4.552, 6.169, 8.192], [-3.077, 9.125, 9.137], [-0.004, 3.166, 9.148], [-3.012, 6.461, 9.283], [-0.058, 5.862, 9.285], [-3.076, 3.145, 10.364], [-0.044, 1.516, 10.967], [1.568, 4.59, 11.623], [-1.399, 6.222, 13.291], [0.128, 1.565, 14.083], [1.679, 4.653, 16.611], [-2.959, 3.088, 16.672], [-1.399, 6.012, 19.968], [0.13, 1.69, 19.576]]}, "structure_relaxed_in_r2scan": {"lattice_angstrom": [[3.079, 6.157, 0.0], [-6.157, 3.079, 0.0], [-1.154, 2.942, 36.211]], "species": ["Si", "Ba", "Ba", "Ba", "Si", "Si", "Si", "Si", "Si", "Si", "C", "C", "C", "C", "C", "Si", "Si", "Si", "Si", "Si", "C", "C", "C", "C", "C", "Si", "Si", "Si", "Si", "Si", "C", "C", "C", "C", "C", "Si", "Si", "Si", "Si", "Si", "C", "C", "C", "C", "C", "Si", "Si", "Si", "Si", "Si", "C", "C", "C", "C", "C", "Si", "Si", "Si", "Si", "Si", "C", "C", "C", "C", "C", "Si", "Si", "Si", "Si", "Si", "C", "C", "C", "C", "C", "Si", "Si", "Si", "Si", "Si", "C", "C", "C", "C", "C", "Si", "Si", "Si", "Si", "Si", "C", "C", "C", "C", "C", "Si", "Si", "Si", "Si", "Ba", "Si", "Ba", "Ba", "Ba", "Ba", "Ba", "Ba", "Ba"], "cartesian_positions_angstrom": [[0.137, 0.409, -14.054], [-3.304, 6.502, -12.969], [-2.942, 3.065, -12.946], [0.238, 5.772, -12.818], [0.093, 1.825, -12.175], [-1.627, 7.673, -10.369], [-1.782, 4.662, -10.388], [-1.615, 1.548, -10.36], [1.795, 4.617, -10.329], [-4.438, 4.634, -10.309], [1.549, 6.169, -9.274], [-1.568, 3.096, -9.298], [-4.617, 3.074, -9.265], [-1.552, 6.157, -9.234], [-4.601, 6.173, -9.238], [-0.008, 3.099, -8.197], [-0.005, 6.145, -8.177], [0.007, 0.019, -8.167], [-3.084, 3.068, -8.163], [-3.072, 6.163, -8.129], [-0.004, 1.559, -7.098], [-0.001, 4.618, -7.088], [-0.003, 7.687, -7.087], [-3.078, 4.61, -7.075], [-3.082, 7.714, -7.075], [-1.54, 1.541, -5.993], [-4.622, 4.623, -5.99], [1.536, 4.622, -5.986], [-1.538, 4.616, -5.986], [-1.54, 7.7, -5.986], [-4.619, 3.083, -4.906], [1.539, 3.081, -4.905], [1.538, 6.162, -4.906], [-1.538, 3.077, -4.905], [-1.539, 6.158, -4.906], [0.0, 6.157, -3.81], [-3.079, 3.079, -3.81], [-3.079, 6.157, -3.81], [0.0, 0.0, -3.81], [0.0, 3.079, -3.81], [-3.079, 1.539, -2.721], [-3.079, 4.618, -2.721], [-3.079, 7.696, -2.721], [0.0, 1.539, -2.721], [0.0, 4.618, -2.721], [1.539, 4.618, -1.633], [-1.539, 1.539, -1.633], [-1.539, 4.618, -1.633], [-1.539, 7.696, -1.633], [-4.618, 4.618, -1.633], [1.539, 6.157, -0.544], [-1.539, 3.079, -0.544], [-1.539, 6.157, -0.544], [-4.618, 3.079, -0.544], [1.539, 3.079, -0.544], [-3.079, 6.157, 0.544], [0.0, 0.0, 0.544], [0.0, 3.079, 0.544], [0.0, 6.157, 0.544], [-3.079, 3.079, 0.544], [-3.079, 7.696, 1.633], [0.0, 1.539, 1.633], [0.0, 4.618, 1.633], [-3.079, 1.539, 1.633], [-3.079, 4.618, 1.633], [-1.539, 4.618, 2.721], [-1.539, 7.696, 2.721], [-4.618, 4.618, 2.721], [1.539, 4.618, 2.721], [-1.539, 1.539, 2.721], [-1.539, 6.157, 3.81], [-4.618, 3.079, 3.81], [1.539, 3.079, 3.81], [1.539, 6.157, 3.81], [-1.539, 3.079, 3.81], [-0.004, 3.074, 4.912], [0.002, 6.161, 4.902], [-3.078, 3.078, 4.904], [-3.08, 6.152, 4.903], [0.004, 0.004, 4.913], [-0.007, 4.627, 5.983], [-3.069, 7.685, 5.984], [-3.086, 4.616, 5.986], [-3.07, 1.54, 5.985], [0.001, 1.539, 6.007], [1.54, 4.617, 7.054], [-1.563, 4.594, 7.084], [-1.511, 7.72, 7.087], [-4.601, 4.59, 7.117], [-1.555, 1.563, 7.115], [-4.673, 3.067, 8.131], [-1.479, 3.086, 8.123], [-1.535, 6.155, 8.175], [1.472, 6.139, 8.193], [-4.548, 6.172, 8.2], [-3.083, 9.084, 9.147], [0.001, 3.211, 9.148], [-3.0, 6.465, 9.286], [-0.067, 5.876, 9.293], [-3.066, 3.156, 10.322], [-0.021, 1.517, 10.977], [1.536, 4.58, 11.63], [-1.413, 6.314, 12.73], [0.056, 1.537, 14.09], [1.739, 4.626, 16.576], [-2.936, 3.172, 16.493], [-1.281, 5.842, 19.999], [0.071, 1.774, 19.586]]}}], "notes_on_the_results": {"notes": ["the search could add or remove atoms at the chemical potentials given, as if from a reservoir, and the interface energy includes what that gained; had the two crystals been their only source, with pure elements left over, the same cells would give 1.88 J/m², or less if those elements reacted in turn"]}, "run_times": ["structure search with the learned potential PET-MAD (108 atoms): 649 s on 16 vCPUs (AMD EPYC).", "r²SCAN relaxation in our DFT code (108 atoms): 66 s on 16 vCPUs (AMD EPYC).", "r²SCAN single point in our DFT code (108 atoms): 140 s on 16 vCPUs (AMD EPYC)."]}